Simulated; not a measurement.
{"formula": "ZnNiP2O7", "space_group": "P2_1/c", "property": "Bader charges", "method": {"name": "r²SCAN+U (U = 2.4 eV on Ni), with Bader's analysis of the density", "program": "our DFT code", "known_error": "In our tests on over 100 crystals, our DFT code's and VASP's mean charges of an element differed by 0.01 e in the median, and by about 0.3 e at most, in perchlorates, where our DFT code's match a calculation with all the electrons."}, "notes": ["Sites are numbered by element in the order of the structure's list, and are given only where an element's atoms differ by 0.05 e or more.", "A Bader charge is not an oxidation state: in a salt it's usually smaller, and in an alloy it also counts how the atoms share the space.", "Our own script averages the atoms' charges, and gives any maximum of the density on a bond between two like atoms of a non-metal or metalloid to those atoms.", "The remaining notes are on the crystal's structure and ground state.", "In our tests on oxides of divalent Mn or Ni, the gap in r²SCAN with a U was mostly too narrow, by up to 1.8 eV.", "r²SCAN+U can choose the wrong magnetic order, or give one to a crystal that really has none."], "structure": {"cell": {"a": 6.955, "b": 8.29, "c": 9.008, "beta": 113.64}, "sites": [["Zn", "4e", 0.1956, 0.0559, 0.3187], ["Ni", "4e", 0.2709, 0.075, 0.8911], ["P", "4e", 0.0291, 0.726, 0.9676], ["P", "4e", 0.4403, 0.7297, 0.2589], ["O", "4e", 0.0225, 0.0905, 0.6573], ["O", "4e", 0.0552, 0.6106, 0.4], ["O", "4e", 0.1276, 0.2347, 0.4525], ["O", "4e", 0.2466, 0.6689, 0.1009], ["O", "4e", 0.3812, 0.2392, 0.2989], ["O", "4e", 0.3894, 0.613, 0.8164], ["O", "4e", 0.4786, 0.5921, 0.3802]], "relaxed_in": "r²SCAN+U (U = 2.4 eV on Ni)", "starting_structure": "a calculated one from the Materials Project"}, "values": {"mean_charges_e": {"Zn": 1.45, "Ni": 1.45, "P": 3.89, "O": -1.53}, "charges_of_unlike_sites_e": {"O1": -1.51, "O2": -1.52, "O3": -1.51, "O4": -1.62, "O5": -1.5, "O6": -1.53, "O7": -1.5}, "mean_basin_volumes_Å3": {"Zn": 9.8, "Ni": 9.3, "P": 2.7, "O": 13.5}}, "ground_state": {"method": "r²SCAN+U", "program": "our DFT code", "energy_above_hull_meV_per_atom": 0, "magnetic_order": "antiferromagnetic"}, "run_times": {"this_property": ["Our DFT code, r²SCAN+U single point with Bader charges (88 atoms, 48 k-points, spin-polarised): 3.6 min on 16 vCPUs (AMD EPYC)."]}}